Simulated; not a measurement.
{"material": "amorphous C₆₁H₃₉ at 1.629 g/cm³", "family": "covalent amorphous films", "design": {"base": "C", "second": "H", "second_percent": 39, "third": null, "third_percent": 0, "fourth": null, "fourth_percent": 0, "packing": 64}, "nominal_atomic_percent": {"C": 61.0, "H": 39.0}, "method": "One cell of this glass, which learned potentials quenched from the melt and DFT then relaxed. One cell's values scatter about the glass's. Springs hindered gas molecules from forming while it was hot, and where there is Si they also hinder any O from bonding to C or H. The density is an input. So fast a quench leaves far more dangling bonds than a real film has, and the composition may really crystallise or unmix. VASP then calculated the cells in r²SCAN+rVV10 at one k-point, without spin. A cell counts as relaxed if no force is over 0.15 eV/Å. A learned potential proposes how the ions follow a strain or a field, and directions in which it slides are pinned. That can leave one cell's modulus a fifth too high. The moduli are Voigt's averages, an upper bound. Neighbours are counted within 0.4 Å of the sum of their covalent radii but not across four-membered rings, and their means are over the atoms other than hydrogen. The mean bond length averages each kind of bond's median, and leaves out bonds to hydrogen. The formation energy is from the elements' crystals and molecules, whose runs had their own cutoff and k-meshes, with no correction. The electrons' responses are plain r²SCAN's. The spectrum is of independent electrons on a finer mesh, with the empty bands raised by HSE06's shift. The index is at 633 nm, from ε∞ in a finite field, with that spectrum's dispersion. A defect's absorption can pull a cell's index below √ε∞.", "check_against_measurements": {"summary": "Against measurements on deposited films, at their measured densities, this method's mean error, and its root-mean-square error in a change, were: Young's modulus 15% high and 31% (9 cases, and 4 with no value); index 31% high and 76% (10 cases, and 7 with no value); dielectric constant κ 4% low and 23% (13 cases, and 1 with no value). Over amorphous materials of all sorts, they were 1% high and 2% for 50 bond lengths, and 1% high and 13% for 53 coordination numbers. The index did no better than predicting no change. No formation energy or thermal conductivity was compared.", "properties": {"Young's modulus": {"bar": "missed, with an error in a change of 31%, against a bar of 22% and 143% for predicting no change", "least_change_taken_as_resolved": "37%"}, "dielectric constant κ": {"bar": "missed, with an error in a change of 23%, against a bar of 15% and 40% for predicting no change", "least_change_taken_as_resolved": "27%"}, "mean bond length": {"bar": "missed, with an error in a change of 2.7% among films, against a bar of 2% and 22% for predicting no change", "least_change_taken_as_resolved": "4%"}, "mean coordination number": {"bar": "missed, with an error in a change of 13% (15% among films), against a bar of 10% and 69% for predicting no change", "least_change_taken_as_resolved": "17%"}}, "failed": {"refractive index": "an error in a change of 76%, against a bar of 3.5% and 18% for predicting no change"}}, "atoms_in_the_cell": {"C": 85, "H": 54}, "density_g_per_cm3": 1.629, "youngs_modulus_gpa": 73.868, "mean_coordination": 3.247, "mean_bond_length_angstrom": 1.435, "formation_energy_ev_per_atom": 0.178, "pressure_gpa": 3.221, "bulk_modulus_gpa": 61.278, "shear_modulus_gpa": 28.431, "hse06_gap_between_levels_at_gamma_ev": 0.248, "failures": ["It gave no response to a field. Its ε∞ was very uneven or far too large, as a level in the gap can make it, and is left out."], "structure_from_the_learned_potential": {"cubic_cell_side_angstrom": 10.311, "positions_angstrom": {"C": [[2.963, 8.775, 0.18], [3.717, 2.216, 2.701], [0.254, 1.563, 7.716], [8.612, 8.855, 1.608], [7.552, 4.344, 0.53], [0.921, 3.476, 0.486], [4.464, 1.387, 4.85], [4.396, 5.72, 6.11], [7.721, 3.956, 3.002], [7.191, 4.576, 1.866], [0.659, 7.194, 5.395], [4.936, 4.554, 5.354], [4.486, 1.182, 2.09], [3.988, 4.674, 9.919], [2.117, 1.349, 0.306], [9.948, 9.364, 9.08], [1.638, 2.354, 5.924], [3.517, 0.653, 5.592], [1.074, 0.412, 2.42], [3.625, 1.641, 8.778], [2.25, 1.097, 5.913], [1.206, 6.309, 4.457], [0.744, 9.494, 3.013], [5.902, 1.527, 10.311], [5.808, 9.397, 2.49], [6.757, 8.674, 3.233], [9.393, 1.409, 8.357], [9.094, 0.34, 9.245], [4.619, 3.016, 7.129], [1.608, 9.175, 0.673], [0.493, 4.588, 1.185], [7.047, 3.012, 8.941], [8.088, 0.341, 10.159], [6.311, 10.115, 5.079], [7.676, 7.92, 2.349], [7.72, 3.968, 5.514], [5.504, 0.585, 4.289], [7.69, 9.329, 0.462], [7.155, 4.254, 4.248], [4.786, 2.187, 8.248], [1.094, 4.898, 2.385], [9.689, 0.349, 4.697], [5.934, 2.122, 9.033], [0.789, 6.203, 3.038], [5.603, 5.844, 3.327], [3.364, 8.018, 9.436], [5.53, 3.708, 6.417], [0.955, 8.454, 1.952], [2.878, 4.615, 3.988], [5.919, 4.974, 4.289], [7.132, 8.123, 9.988], [6.923, 3.856, 6.637], [4.044, 2.529, 4.06], [3.527, 1.288, 10.095], [5.289, 0.315, 2.907], [7.757, 8.246, 6.774], [5.827, 8.436, 9.505], [6.947, 8.98, 4.585], [9.439, 5.472, 8.229], [7.337, 1.58, 0.488], [2.375, 5.661, 4.804], [7.365, 3.939, 8.007], [3.91, 3.838, 4.499], [7.633, 8.065, 5.459], [7.606, 5.475, 9.959], [3.154, 6.146, 5.913], [1.599, 0.281, 1.169], [2.663, 3.027, 2.113], [4.667, 1.228, 0.62], [7.264, 6.865, 1.618], [4.742, 7.652, 9.191], [2.195, 4.162, 2.829], [1.654, 7.185, 2.227], [7.497, 6.784, 0.176], [1.932, 2.673, 0.969], [6.311, 5.793, 2.041], [0.152, 8.452, 5.268], [7.818, 2.968, 10.231], [7.948, 5.247, 8.501], [8.824, 2.963, 2.971], [0.298, 8.958, 0.001], [3.763, 9.529, 5.988], [9.951, 8.277, 1.111], [0.133, 9.442, 4.268], [0.572, 2.549, 6.767]], "H": [[5.595, 9.494, 9.613], [3.74, 9.133, 0.841], [2.837, 9.107, 6.37], [9.24, 8.573, 8.817], [6.375, 0.061, 6.126], [2.725, 1.758, 8.198], [0.449, 3.18, 9.871], [2.606, 7.367, 2.73], [2.789, 6.982, 6.486], [4.137, 3.81, 0.243], [9.781, 7.22, 0.858], [10.075, 8.832, 6.201], [8.822, 9.73, 2.217], [7.414, 6.016, 7.934], [9.755, 6.436, 8.636], [5.066, 6.19, 6.815], [8.888, 2.892, 10.029], [4.088, 8.915, 5.149], [2.606, 7.523, 8.83], [9.63, 5.481, 7.156], [7.415, 1.478, 1.568], [4.913, 4.857, 9.38], [5.547, 5.757, 1.259], [8.46, 2.022, 3.369], [10.209, 1.275, 4.508], [8.792, 3.851, 5.597], [9.979, 5.185, 0.818], [4.695, 6.43, 3.39], [1.003, 1.36, 2.924], [8.606, 2.093, 8.105], [3.723, 5.536, 0.218], [1.638, 0.311, 6.325], [1.89, 6.738, 1.261], [8.048, 7.179, 4.992], [8.742, 0.381, 4.158], [1.487, 1.356, 9.728], [0.327, 9.482, 8.25], [1.979, 3.168, 5.316], [3.593, 3.145, 6.821], [9.644, 3.277, 3.619], [0.779, 6.887, 6.426], [3.186, 4.475, 9.211], [9.439, 0.312, 5.752], [10.301, 3.455, 6.712], [4.902, 6.639, 8.859], [7.363, 9.105, 7.298], [5.444, 8.941, 1.58], [8.313, 7.541, 7.363], [6.817, 9.665, 1.028], [9.239, 2.795, 1.987], [10.057, 4.703, 8.684], [4.507, 9.437, 6.78], [1.028, 0.839, 7.919], [10.045, 6.456, 2.918]]}}, "structure_relaxed_by_dft": {"cubic_cell_side_angstrom": 10.311, "positions_angstrom": {"C": [[3.13, 8.705, 0.246], [3.629, 2.131, 2.689], [0.172, 1.716, 7.645], [8.686, 8.93, 1.663], [7.557, 4.339, 0.51], [0.832, 3.448, 0.487], [4.417, 1.358, 4.867], [4.424, 5.675, 6.068], [7.7, 3.879, 2.969], [7.21, 4.56, 1.855], [0.733, 7.183, 5.415], [4.942, 4.513, 5.298], [4.425, 1.124, 2.085], [3.944, 4.677, 9.976], [2.001, 1.305, 0.236], [10.139, 9.603, 9.172], [1.585, 2.383, 5.847], [3.45, 0.651, 5.602], [0.981, 0.364, 2.4], [3.555, 1.641, 8.762], [2.168, 1.113, 5.889], [1.178, 6.264, 4.49], [0.856, 9.496, 3.068], [5.84, 1.505, 10.297], [5.862, 9.398, 2.518], [6.811, 8.682, 3.285], [9.302, 1.478, 8.263], [9.113, 0.423, 9.201], [4.588, 2.949, 7.065], [1.809, 9.07, 0.775], [0.424, 4.567, 1.194], [6.966, 3.021, 8.927], [8.108, 0.356, 10.131], [6.26, 10.092, 5.13], [7.769, 7.952, 2.404], [7.721, 3.93, 5.493], [5.468, 0.557, 4.314], [7.78, 9.349, 0.484], [7.174, 4.209, 4.225], [4.727, 2.157, 8.219], [1.018, 4.841, 2.412], [9.671, 0.313, 4.718], [5.869, 2.107, 9.014], [0.754, 6.163, 3.069], [5.667, 5.881, 3.338], [3.484, 8.0, 9.447], [5.513, 3.663, 6.381], [1.078, 8.426, 2.027], [2.85, 4.574, 3.966], [5.943, 4.96, 4.265], [7.237, 8.116, 10.012], [6.901, 3.834, 6.615], [4.004, 2.487, 4.042], [3.443, 1.259, 10.079], [5.289, 0.294, 2.923], [7.812, 8.335, 6.85], [5.942, 8.424, 9.477], [6.954, 8.982, 4.646], [9.397, 5.454, 8.175], [7.293, 1.564, 0.451], [2.362, 5.572, 4.814], [7.289, 3.961, 8.001], [3.926, 3.805, 4.437], [7.651, 8.094, 5.545], [7.613, 5.48, 9.956], [3.168, 6.077, 5.908], [1.367, 0.175, 1.013], [2.567, 2.949, 2.11], [4.599, 1.197, 0.609], [7.387, 6.894, 1.663], [4.857, 7.645, 9.135], [2.117, 4.09, 2.835], [1.666, 7.099, 2.264], [7.607, 6.794, 0.196], [1.826, 2.606, 0.961], [6.4, 5.837, 2.055], [0.162, 8.445, 5.299], [7.777, 2.961, 10.198], [7.904, 5.261, 8.485], [8.766, 2.844, 2.933], [0.455, 9.386, 0.205], [3.686, 9.538, 6.056], [10.056, 8.462, 1.168], [0.18, 9.431, 4.338], [0.506, 2.656, 6.66]], "H": [[5.702, 9.482, 9.593], [3.935, 9.006, 0.906], [2.732, 9.107, 6.365], [9.62, 8.668, 8.918], [6.263, 0.016, 6.188], [2.658, 1.766, 8.176], [0.362, 3.179, 9.859], [2.648, 7.19, 2.744], [2.817, 6.919, 6.483], [4.101, 3.818, 0.311], [9.971, 7.49, 0.667], [10.037, 8.787, 6.232], [8.829, 9.831, 2.268], [7.367, 6.039, 7.922], [9.754, 6.395, 8.606], [5.12, 6.164, 6.741], [8.834, 2.861, 9.942], [4.104, 8.905, 5.268], [2.693, 7.555, 8.836], [9.561, 5.494, 7.094], [7.388, 1.461, 1.534], [4.855, 4.85, 9.407], [5.621, 5.839, 1.275], [8.367, 1.907, 3.323], [10.157, 1.258, 4.51], [8.789, 3.768, 5.584], [9.951, 5.213, 0.813], [4.771, 6.492, 3.405], [0.734, 1.335, 2.799], [8.45, 2.056, 7.957], [3.706, 5.553, 0.27], [1.536, 0.34, 6.307], [1.848, 6.66, 1.278], [8.045, 7.178, 5.106], [8.733, 0.282, 4.158], [1.421, 1.415, 9.635], [0.566, 9.751, 8.383], [1.95, 3.169, 5.216], [3.563, 3.075, 6.732], [9.59, 3.135, 3.598], [0.963, 6.937, 6.449], [3.118, 4.476, 9.293], [9.398, 0.295, 5.772], [10.284, 3.591, 6.558], [5.008, 6.639, 8.76], [7.469, 9.241, 7.335], [5.562, 8.956, 1.575], [8.354, 7.645, 7.479], [6.89, 9.669, 1.02], [9.189, 2.679, 1.948], [10.004, 4.648, 8.591], [4.36, 9.474, 6.917], [0.981, 1.05, 7.897], [10.019, 6.462, 2.933]]}}, "run_times": ["melt and quenches on learned NEPs in LAMMPS, and an anneal on PET-MAD-S 1.6, 6 runs (138 to 139 atoms): 6,559 to 9,698 s each on 4 vCPUs (AMD EPYC, Intel Xeon).", "r²SCAN+rVV10 relaxation in VASP, 5 runs (138 to 139 atoms): 298 to 2,368 s each on 16 vCPUs (AMD EPYC, Intel Xeon).", "r²SCAN response to a field in VASP, with no result, 2 runs: 115 to 4,505 s each on 16 vCPUs (AMD EPYC, Intel Xeon).", "r²SCAN+rVV10 elastic constants in VASP, 5 runs (138 to 139 atoms): 799 to 1,213 s each on 16 vCPUs (AMD EPYC, Intel Xeon).", "HSE06 levels in VASP, 4 runs (138 to 139 atoms): 64 to 810 s each on 16 vCPUs (AMD EPYC, Intel Xeon).", "r²SCAN optical spectrum in VASP, 4 runs (138 to 139 atoms): 229 to 710 s each on 16 vCPUs (AMD EPYC, Intel Xeon).", "r²SCAN response to a field in VASP, 2 runs (139 atoms): 1,543 to 2,872 s each on 16 vCPUs (AMD EPYC, Intel Xeon).", "r²SCAN+rVV10 force constants in VASP, 2 runs (139 atoms): 677 to 695 s each on 16 vCPUs (AMD EPYC)."]}